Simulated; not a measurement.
{"formula": "PdPtCu2", "space_group": "P4/mmm", "property": "optical response and colour of a metal", "method": {"name": "r²SCAN", "program": "dft", "known_error": "In our tests on 21 metals, its reflectance near 633 nm missed the measured one by 4 percentage points in the median, but by 19 to 28 in copper, TiN and AuAl₂, and in an earlier test by 38 in VN."}, "notes": ["The spectrum is that of independent particles, without local fields or spin–orbit coupling. The free electrons' damping isn't calculated, but taken as 0.1 eV. The transitions between bands are smeared by 0.1 eV, and their lifetimes, which would smooth peaks and dips, are left out.", "A reflectance is a flat surface's at normal incidence, and the colour is that of its mirror reflection in daylight. They and ε are means over polarisations. The film is free-standing and has that mean ε, and the sunlight is AM1.5G. The sphere is far smaller than the wavelength, and a value for a range is a mean over photon energy.", "r²SCAN puts the filled d bands of Cu too high, so any transitions from them begin too low, in a true metal by some tenths of an eV.", "The lowest plasmon is taken as the first energy at which ε₁ rises through zero with an ε₂ under 2, or under 5 if that zero is sharp."], "caution": "The crystal's structure or ground state is in some doubt; see the notes after the results.", "structure": {"cell": {"a": 3.914, "c": 3.486}, "sites": [["Pd", "1a", 0, 0, 0], ["Pt", "1c", 0.5, 0.5, 0], ["Cu", "2e", 0, 0.5, 0.5]], "relaxed_in": "r²SCAN", "starting_structure": "a calculated one from the Alexandria database"}, "values": {"unscreened_plasma_energy_of_free_electrons_eV": 6.65, "polarisation_of_plasmon_and_onset": "none, as they are those of the mean ε", "lowest_plasmon_eV": null, "interband_onset_eV": null, "reflectance_percent": {"450 nm": 54, "550 nm": 63, "633 nm": 64, "650 nm": 65}, "permittivity_at_633_nm": {"ε1": -9.2, "ε2": 17}, "interband_ε2": {"0.5 eV": 34, "0.75 eV": 37, "1 eV": 33, "1.25 eV": 26, "1.5 eV": 22, "2 eV": 17, "3 eV": 12, "5 eV": 5.5}, "plasmonic_quality_−ε1/ε2_at_633_nm": 0.54, "colour_CIELAB": {"L*": 83, "a*": -1, "b*": 7, "C*": 7}, "sunlight_absorbed_by_an_opaque_piece_percent": 31, "daylight_through_a_10_nm_film_percent": 26, "width_of_hyperbolic_range_eV": 0.0, "absorption_of_a_small_sphere_in_water_um2_per_um3": {"400 to 700 nm": 18, "700 to 1350 nm": 4.2}, "mean_interband_ε2_from_800_to_2500_nm": 31}, "ground_state": {"method": "r²SCAN", "program": "dft", "energy_above_hull_meV_per_atom": 19, "magnetic_order": "none"}, "notes_on_the_results": {"notes": ["The free electrons' plasma energy is 6.65 eV (6.7 across c and 6.6 along c). The mean ε₁ first rises through zero at 7.21 eV, but with an ε₂ of 3.1 that is too damped to count as a plasmon. With such a loss a zero counts only if its width is under a fifth of its energy, and this one's width is more than that energy. The mean ε has no plasmon up to 24 eV.", "The mean ε₂ of the transitions between bands is already over 1 at 0.3 eV, the lowest energy that is looked at, so no onset is given.", "At 633 nm, depending on the polarisation, it reflects 61% across c and 69% along c, a contrast of 8 points.", "The absorption of a small sphere of it in water has no strong, clear peak between 0.5 and 5 eV, but rises to 77 μm² per μm³ by 5 eV. The sphere's plasmon needs ε₁ near −3.5 and a small ε₂.", "From 5.27 eV to 5.44 eV, ε₁ is negative for one polarisation and positive for another. But to count as hyperbolic it has to be larger in size than ε₂ in both, and no such range is 0.05 eV wide. Within that stretch it comes nearest at 5.36 eV, where ε is −1.0 + 5.6i across c and 0.12 + 5.5i along c.", "The remaining notes are on the crystal's structure and ground state.", "Another structure of this formula, one from Alexandria in space group Cmmm, lies 9 meV per atom below the crystal."]}, "run_times": {"this_property": ["r²SCAN single point with independent-particle optics (4 atoms, 1,134 k-points, 567-point k-mesh for the optics, 66 bands, k·p interpolation between the k-points): 72 s on 4 vCPUs (Intel Xeon)."]}}